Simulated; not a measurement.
{"formula": "TiSnO4", "space_group": "Cmmm", "property": "Seebeck coefficient against doping and temperature", "of": {"carriers": "electrons"}, "method": {"name": "Boltzmann equation at a constant relaxation time, on HSE06's bands with spin–orbit coupling, as our own script fitted them to its levels and r²SCAN's", "program": "Our DFT code and BoltzTraP2 26.3.1"}, "notes": ["BoltzTraP2 interpolated the bands from 157 k-points that symmetry leaves distinct, and misses further points near the edges by about 1 meV.", "Each mass is that of one parabolic band with as many electrons and the same conductivity or Seebeck coefficient.", "The values without an axis are for grains of all orientations side by side.", "While one sign of carrier conducts, the coefficient depends on how the relaxation time changes with energy, and not on its length. The second set of values has scattering in proportion to the density of states, which in doped crystals missed measurements by more, nearly always falling short, and sometimes had the wrong sign.", "The highest power factor is sought among the dopings of 10¹⁷ to 10²¹ per cm³ that give the coefficient the carriers' own sign, and leave the Fermi level within 0.5 eV of the gap.", "Doping only moves the Fermi level in the static crystal's bands, which is crude at 10²¹ per cm³. Phonon drag and polarons are left out, and whether the crystal can be so doped or so heated isn't calculated.", "The remaining notes are on the crystal's structure and ground state.", "The gap in r²SCAN is typically 20 to 30% too narrow, by our tests."], "caution": "Some of these results are doubtful; see the notes after them.", "values": {"net_doping_per_cm3": [1e+18, 1e+19, 1e+20, 1e+21], "seebeck_coefficient_microvolt_per_K": {"300 K": [-441, -248, -91, -25], "600 K": [-535, -339, -159, -53], "900 K": [-595, -398, -211, -82]}, "seebeck_coefficient_with_scattering_by_density_of_states_microvolt_per_K": {"300 K": [-386, -197, -53, 7], "600 K": [-476, -280, -104, 8], "900 K": [-528, -331, -144, -1]}, "seebeck_coefficient_by_axis_microvolt_per_K": {"a": {"300 K": [-437, -244, -85, -10], "600 K": [-525, -328, -146, -22], "900 K": [-576, -379, -189, -40]}, "b": {"300 K": [-442, -249, -91, -27], "600 K": [-537, -340, -160, -54], "900 K": [-597, -400, -212, -81]}, "c": {"300 K": [-445, -252, -95, -31], "600 K": [-542, -346, -166, -65], "900 K": [-607, -410, -223, -100]}}, "conductivity_over_relaxation_time_1e18_per_ohm_m_s": {"300 K": [0.04, 0.4, 3.6, 23], "600 K": [0.036, 0.36, 3.4, 22], "900 K": [0.032, 0.32, 3.0, 20]}, "conductivity_over_relaxation_time_by_axis_1e18_per_ohm_m_s": {"a": {"300 K": [0.039, 0.38, 3.3, 14], "600 K": [0.033, 0.33, 2.9, 13], "900 K": [0.027, 0.27, 2.5, 12]}, "b": {"300 K": [0.035, 0.35, 3.2, 21], "600 K": [0.032, 0.32, 3.0, 20], "900 K": [0.029, 0.29, 2.7, 18]}, "c": {"300 K": [0.046, 0.46, 4.4, 32], "600 K": [0.044, 0.43, 4.2, 31], "900 K": [0.04, 0.4, 3.9, 30]}}, "fermi_level_above_the_conduction_band_bottom_eV": {"300 K": [-0.07, 0.0, 0.1, 0.4], "600 K": [-0.19, -0.07, 0.08, 0.38], "900 K": [-0.35, -0.17, 0.04, 0.35]}, "conductivity_mass_in_electron_masses": {"300 K": [0.7, 0.71, 0.77, 1.2], "600 K": [0.78, 0.78, 0.84, 1.3], "900 K": [0.88, 0.88, 0.94, 1.4]}, "seebeck_mass_in_electron_masses": {"300 K": [0.67, 0.67, 0.69, 0.84], "600 K": [0.69, 0.69, 0.71, 0.89], "900 K": [0.73, 0.74, 0.76, 0.95]}, "highest_power_factor_over_relaxation_time_1e10_W_per_m_K2_s": {"300 K": 3.2, "600 K": 8.6, "900 K": 15}, "doping_at_that_power_factor_per_cm3": {"300 K": 4e+19, "600 K": 1e+20, "900 K": 3e+20}, "seebeck_coefficient_at_that_power_factor_microvolt_per_K": {"300 K": -137, "600 K": -141, "900 K": -140}, "gap_of_these_bands_eV": 3.41}, "structure": {"cell": {"a": 6.619, "b": 6.643, "c": 3.071}, "sites": [["Ti", "2a", 0, 0, 0], ["Sn", "2c", 0.5, 0, 0.5], ["O", "4g", 0.2969, 0, 0], ["O", "4j", 0, 0.1871, 0.5]], "relaxed_in": "r²SCAN", "starting_structure": "a calculated one from the Materials Project"}, "ground_state": {"method": "r²SCAN", "program": "our DFT code", "energy_above_hull_meV_per_atom": 25, "magnetic_order": "none"}, "repeats": [{"of": "Boltzmann transport at a constant relaxation time", "report": ["VASP repeated HSE06, without spin–orbit coupling and on a coarser k-mesh, at 41 of the fit's k-points, chiefly those near the carriers' band edges. Its levels near the edges there differ from our DFT code's by up to 7 meV, and the fit was made again with those differences added. What the finer mesh and the coupling do to the bands is still our DFT code's, and is unchecked. The interpolation, the sums and what is assumed of the scattering are the same for both codes.", "The bands then have a gap of 3.40 eV.", "At the same dopings, the Seebeck coefficients in μV/K are −441, −248, −91 and −25 at 300 K; −535, −339, −158 and −53 at 600 K; −595, −398, −210 and −82 at 900 K.", "The doped conductivities over the relaxation time, in 10¹⁸/(Ω m s), are 0.04, 0.4, 3.6 and 23 at 300 K; 0.036, 0.36, 3.4 and 22 at 600 K; 0.032, 0.32, 3.0 and 20 at 900 K."], "run_times": {"this_calculation": ["Our DFT code, HSE06 single point with band energies, 7 runs (6 atoms, 45 k-points): from 4 s to 7 s (both of those: bands at 6 k-points) on 16 vCPUs (AMD EPYC), summing to 40 s.", "BoltzTraP2, band interpolation and Boltzmann transport (6 atoms, 6 bands, 157 irreducible k-points): 6 s on 4 vCPUs (AMD EPYC).", "BoltzTraP2, band interpolation and search for valleys (6 atoms, 6 bands, 157 irreducible k-points): 2 s on 4 vCPUs (AMD EPYC)."]}}], "notes_on_the_results": {"notes": ["The bands are r²SCAN's, corrected by a fit to HSE06's own levels at 67 k-points. Near the edges the fit misses a point that is left out of it by about 3 meV, on average.", "The bands have a gap of 3.41 eV, against a gap of 2.21 eV in r²SCAN with spin–orbit coupling.", "Within 0.3 eV of their bottom, the conduction bands have minima at Γ (one valley)."], "on_the_method": {"known_error": "In our only tests with gaps over 1 eV in r²SCAN, on three oxides and TiCoSb, whose gaps reach 2.2 eV, it fell short of all 14 measured coefficients, typically by a third."}}, "run_times": {"this_property": ["Our DFT code, r²SCAN+SOC single point with band energies (6 atoms, 128 k-points, bands at 97 k-points): 10 s on 16 vCPUs (AMD EPYC).", "Our DFT code, r²SCAN+SOC single point with band energies, 4 runs (6 atoms, 128 k-points): from 8 s (bands at 9 k-points) to 10 s (bands at 16 k-points) on 4 vCPUs (AMD EPYC), summing to 37 s.", "Our DFT code, HSE06+SOC single point with band energies, 2 runs (6 atoms, 64 k-points, light settings): 32 s (bands at 20 k-points) and 33 s (bands at 28 k-points) on 16 vCPUs (AMD EPYC).", "BoltzTraP2, band interpolation and Boltzmann transport (6 atoms, 6 bands, 157 irreducible k-points): 5 s on 4 vCPUs (AMD EPYC).", "BoltzTraP2, band interpolation and search for valleys (6 atoms, 6 bands, 157 irreducible k-points): 2 s on 4 vCPUs (AMD EPYC)."]}}